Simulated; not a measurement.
{"material": "amorphous SiO₂/largely crystalline HfO₂ with an oxide layer of Bi, at 3.6×10¹⁴ cations/cm²", "family": "thinner and thicker dipole layers between amorphous silica and largely crystalline hafnia", "design": {"dopant": "Bi", "codopant": null, "share": 50, "cations": 4}, "added_cations_1e14_per_cm2": {"Bi": 3.63}, "method": "Learned potentials made this structure. NEP89 quenched the two films, and PET-MAD relaxed them, and then, with every mass set to 25 u, melted the middle of the stack at 5000 K, held it at 3200 K for 4.5 ps, cooled it to 1400 K in 9 ps and then to 100 K, and relaxed it. r²SCAN at 500 eV (PAW, Γ point, dipole correction) then relaxed it for up to 12 steps, towards 0.12 eV/Å. Atoms tagged 0 stayed where the potentials put them, and those tagged 2 moved as one body. The undoped stacks' and crystalline oxides' values were calculated beforehand in the DFT code, with the same PAW files. A threshold shift is the vacuum step of a blank, which is the same stack with a layer of HfO₂, less this stack's. The blank's layer has as many cations as this one. What HSE06 adds to the blank is taken from a blank with eight. No cell was tested for whether bonds still join the silica to the hafnia.", "check_against_measurements": "At this dose the method failed its check. With La, Al and Y, mean shifts from the blank were 0.165 V off, where predicting no shift gives 0.166, though the three came out in the measured order. From the stack with no layer, which wasn't the check's zero, they were 0.05 V off. The measured values were interpolated or scaled from other doses, and the other elements and quantities are unchecked at this one. No measured shift was compared for Bi.", "limits": "There is no silicon channel, gate metal or fixed charge, and the layer was put at the interface by hand. The potentials have no explicit long-range electrostatics. PET-MAD's energies favour large dipoles more than r²SCAN's do, so it probably exaggerates differences between layers. The slab's free faces can set its gap. The melt's height is fixed by an assumed volume for each oxide, which the added thickness mostly repeats.", "note": "This is one small glass. Its step scatters from glass to glass by 0.6 to 1.2 V, depending on the layer, so only the mean of many is a prediction. A state's shares are as the DFT code divides it among the atoms, and another division would give other shares.", "zero_of_the_shifts": "The blank only adds HfO₂ to HfO₂, which should shift nothing, yet its vacuum step lies 0.21 ± 0.05 V from that of the stack with no layer, for an unknown cause. So the zero of these shifts is unsure by about that much, and those from the blank were mostly more negative than the measured ones.", "threshold_shift_of_all_cells_V": {"mean": -0.483, "standard_error": 0.069, "cells": 128, "mean_from_the_stack_with_no_layer": -0.269}, "r2SCAN": {"vacuum_step_hafnia_less_silica_eV": -1.043, "slab_gap_eV": 3.784, "highest_filled_state_shares": {"Si": 0.01, "O": 0.79, "Hf": 0.02, "Bi": 0.18}, "lowest_empty_state_shares": {"Si": 0.02, "O": 0.44, "Hf": 0.1, "Bi": 0.44}, "threshold_shift_V": 0.377, "largest_force_left_eV_per_angstrom": 0.092, "dopants": {"Bi": {"effective_coordination_number": 3.79, "oxygen_bond_angstrom": 2.203, "share_of_its_oxygens_on_Si": 0.46, "share_of_its_oxygens_on_Hf": 0.62}}, "Si_O_Si_bridges": 43, "oxygens_on_one_Si": 10, "O_O_bonds": 0}, "structure_from_the_learned_potentials": {"cell_angstrom": [10.5, 10.5, 28.0], "elements": "Si O Si O O O O O O Si O O Si O O O Si O O O Si O O O Si O O O O O Si O Si Si Si Si Si Si O O O O O Si Si O O O Si O O Si O Si Si O O Si O Si O O O O Si O O O O O Si O O O O Hf O O O O Hf O O Hf O Hf Hf O O O O O Hf O Hf O Hf O Hf Hf Hf O Hf O Hf O Hf O Hf O O Hf O O Hf O Hf O O O O O O Hf Hf Hf Hf O O O O Hf O O O O O O O O O Hf O O Bi O O O Bi Bi Bi O O O", "tags": "1101011001111011100000001111101011110001110010010010100110011011100100011222211212221212111121121112121222112221121122111211122112222222111122121111111111", "positions_angstrom": [[5.461, 6.064, 15.791], [7.67, 8.292, 10.595], [9.562, 9.841, 6.427], [8.253, 6.872, 12.752], [8.583, 8.67, 5.819], [9.272, 5.547, 14.797], [1.498, 1.372, 11.728], [3.155, 3.699, 7.982], [9.185, 4.072, 5.722], [3.137, 5.242, 11.398], [3.253, 10.338, 10.171], [1.716, 9.225, 12.033], [6.552, 7.747, 9.514], [2.905, 9.26, 7.715], [5.004, 8.435, 9.391], [5.773, 3.571, 9.77], [3.416, 8.986, 9.238], [1.441, 1.63, 7.418], [7.373, 2.01, 5.902], [2.531, 6.176, 7.432], [7.741, 3.559, 6.353], [5.068, 5.57, 7.712], [2.299, 7.861, 5.491], [6.284, 1.317, 8.173], [2.541, 0.092, 11.63], [1.28, 2.904, 9.673], [10.355, 7.538, 11.172], [4.723, 5.01, 11.799], [10.048, 3.298, 11.544], [8.574, 0.166, 7.444], [8.42, 3.018, 11.603], [7.752, 3.458, 8.009], [7.32, 1.87, 14.272], [6.891, 2.585, 9.079], [6.063, 4.814, 10.829], [8.103, 6.564, 14.356], [7.122, 0.737, 6.917], [2.515, 6.272, 5.814], [0.587, 4.054, 7.437], [3.644, 0.404, 12.755], [7.437, 4.348, 11.6], [3.288, 5.479, 9.814], [2.121, 0.061, 5.514], [1.067, 1.28, 5.849], [8.84, 8.019, 11.742], [4.037, 5.784, 5.337], [10.129, 0.573, 5.514], [2.269, 7.981, 9.838], [3.575, 5.255, 8.266], [0.416, 9.106, 6.939], [6.069, 6.978, 17.075], [7.108, 8.424, 6.518], [5.068, 4.78, 16.711], [5.492, 5.781, 6.151], [1.964, 9.177, 6.389], [8.259, 2.233, 12.986], [8.046, 8.031, 15.147], [1.657, 3.068, 8.154], [7.347, 8.009, 8.077], [1.097, 2.884, 11.25], [6.32, 6.208, 10.023], [6.373, 9.893, 6.358], [7.572, 2.914, 15.458], [2.295, 6.545, 11.973], [1.476, 7.805, 11.251], [0.985, 2.749, 5.14], [1.237, 5.369, 5.266], [7.912, 2.161, 10.289], [6.233, 7.219, 5.885], [6.572, 4.59, 5.825], [0.334, 4.105, 5.837], [9.041, 9.359, 12.584], [2.278, 1.252, 17.103], [2.344, 8.186, 21.04], [0.581, 3.252, 22.855], [4.093, 7.072, 21.327], [5.839, 5.666, 20.841], [0.612, 1.512, 19.178], [4.263, 7.072, 15.401], [7.597, 0.445, 22.792], [5.924, 0.305, 18.685], [4.089, 3.256, 22.853], [0.588, 0.443, 22.798], [4.087, 1.821, 21.328], [0.431, 7.907, 15.278], [0.593, 7.069, 21.333], [9.14, 5.57, 18.782], [7.585, 3.255, 22.851], [9.406, 1.45, 17.121], [7.511, 6.896, 19.205], [0.617, 9.42, 18.923], [4.155, 10.112, 15.299], [9.336, 4.405, 22.428], [5.789, 1.686, 13.716], [5.711, 5.632, 18.706], [2.332, 0.409, 20.843], [9.459, 0.168, 18.736], [1.674, 6.185, 16.925], [7.821, 2.766, 17.415], [2.335, 4.404, 22.428], [2.377, 0.005, 18.733], [5.837, 2.937, 21.033], [0.571, 7.961, 17.291], [4.086, 5.696, 22.794], [0.583, 1.819, 21.326], [4.099, 8.504, 22.855], [7.71, 8.26, 17.447], [2.126, 3.736, 18.018], [5.838, 4.406, 22.422], [7.593, 8.505, 22.853], [5.844, 8.189, 21.031], [4.297, 8.668, 16.732], [9.252, 6.833, 17.316], [9.336, 5.665, 20.847], [2.449, 5.561, 18.726], [6.143, 9.56, 16.988], [9.346, 9.657, 22.424], [9.347, 8.187, 21.04], [4.011, 6.861, 19.042], [0.822, 3.391, 15.456], [7.729, 1.602, 19.178], [0.598, 8.502, 22.86], [2.36, 8.998, 17.157], [4.039, 2.896, 17.521], [0.618, 2.642, 17.251], [7.588, 1.821, 21.322], [5.846, 9.654, 22.423], [7.347, 4.445, 18.468], [4.257, 4.312, 19.034], [5.84, 0.412, 20.841], [7.584, 5.697, 22.8], [7.593, 7.072, 21.327], [4.09, 0.445, 22.796], [2.334, 2.933, 21.043], [9.342, 0.412, 20.837], [2.329, 5.661, 20.845], [4.005, 1.543, 19.163], [7.67, 9.589, 18.977], [5.894, 1.94, 17.449], [9.416, 9.349, 17.076], [0.587, 5.694, 22.805], [2.344, 9.654, 22.428], [3.802, 2.725, 15.525], [9.335, 2.939, 21.035], [9.543, 9.64, 14.639], [6.626, 5.893, 14.682], [9.694, 3.916, 17.867], [0.599, 6.555, 19.186], [0.886, 5.576, 14.903], [5.555, 10.14, 13.648], [2.644, 1.24, 14.855], [7.604, 0.308, 14.72], [2.191, 3.969, 11.841], [4.246, 9.6, 18.653]]}, "structure_after_r2SCAN": {"cell_angstrom": [10.5, 10.5, 28.0], "elements": "Si O Si O O O O O O Si O O Si O O O Si O O O Si O O O Si O O O O O Si O Si Si Si Si Si Si O O O O O Si Si O O O Si O O Si O Si Si O O Si O Si O O O O Si O O O O O Si O O O O Hf O O O O Hf O O Hf O Hf Hf O O O O O Hf O Hf O Hf O Hf Hf Hf O Hf O Hf O Hf O Hf O O Hf O O Hf O Hf O O O O O O Hf Hf Hf Hf O O O O Hf O O O O O O O O O Hf O O Bi O O O Bi Bi Bi O O O", "tags": "1101011001111011100000001111101011110001110010010010100110011011100100011222211212221212111121121112121222112221121122111211122112222222111122121111111111", "positions_angstrom": [[5.526, 6.308, 15.689], [7.682, 8.34, 10.558], [9.562, 9.841, 6.427], [8.326, 6.982, 12.703], [8.583, 8.67, 5.819], [9.364, 5.742, 14.777], [1.496, 1.412, 11.736], [3.155, 3.699, 7.982], [9.185, 4.072, 5.722], [3.152, 5.272, 11.393], [3.229, 10.394, 10.123], [1.758, 9.272, 12.018], [6.554, 7.778, 9.51], [2.905, 9.26, 7.715], [5.02, 8.492, 9.391], [5.775, 3.593, 9.761], [3.432, 9.027, 9.232], [1.441, 1.63, 7.418], [7.373, 2.01, 5.902], [2.531, 6.176, 7.432], [7.741, 3.559, 6.353], [5.068, 5.57, 7.712], [2.299, 7.861, 5.491], [6.284, 1.317, 8.173], [2.557, 0.148, 11.599], [1.309, 2.891, 9.669], [10.391, 7.623, 11.129], [4.736, 5.042, 11.792], [10.069, 3.377, 11.474], [8.574, 0.166, 7.444], [8.453, 3.078, 11.559], [7.752, 3.458, 8.009], [7.341, 2.015, 14.198], [6.886, 2.593, 9.078], [6.069, 4.842, 10.814], [8.187, 6.735, 14.309], [7.122, 0.737, 6.917], [2.515, 6.272, 5.814], [0.587, 4.054, 7.437], [3.704, 0.465, 12.666], [7.457, 4.395, 11.562], [3.291, 5.494, 9.808], [2.121, 0.061, 5.514], [1.067, 1.28, 5.849], [8.878, 8.121, 11.68], [4.037, 5.784, 5.337], [10.129, 0.573, 5.514], [2.313, 8.006, 9.835], [3.575, 5.255, 8.266], [0.416, 9.106, 6.939], [6.148, 7.221, 16.964], [7.108, 8.424, 6.518], [5.092, 5.055, 16.631], [5.492, 5.781, 6.151], [1.964, 9.177, 6.389], [8.349, 2.309, 12.952], [8.11, 8.225, 15.052], [1.657, 3.068, 8.154], [7.347, 8.009, 8.077], [1.11, 2.921, 11.24], [6.307, 6.243, 10.015], [6.373, 9.893, 6.358], [7.582, 3.1, 15.348], [2.314, 6.584, 11.958], [1.509, 7.857, 11.236], [0.985, 2.749, 5.14], [1.237, 5.369, 5.266], [7.916, 2.183, 10.281], [6.233, 7.219, 5.885], [6.572, 4.59, 5.825], [0.334, 4.105, 5.837], [9.055, 9.498, 12.466], [2.341, 1.493, 16.961], [2.432, 8.429, 20.922], [0.669, 3.495, 22.737], [4.181, 7.315, 21.209], [5.927, 5.908, 20.723], [0.702, 1.758, 19.054], [4.359, 7.336, 15.267], [7.685, 0.688, 22.674], [6.003, 0.547, 18.574], [4.177, 3.499, 22.735], [0.676, 0.686, 22.68], [4.175, 2.064, 21.21], [0.494, 8.148, 15.169], [0.681, 7.312, 21.215], [9.224, 5.817, 18.665], [7.673, 3.498, 22.733], [9.496, 1.703, 16.99], [7.592, 7.148, 19.09], [0.686, 9.668, 18.811], [4.225, 10.349, 15.231], [9.423, 4.648, 22.31], [5.841, 1.829, 13.569], [5.796, 5.886, 18.6], [2.419, 0.652, 20.725], [9.54, 0.424, 18.612], [1.76, 6.437, 16.808], [7.91, 3.015, 17.299], [2.423, 4.647, 22.31], [2.444, 0.26, 18.612], [5.925, 3.18, 20.915], [0.651, 8.214, 17.185], [4.174, 5.939, 22.676], [0.671, 2.062, 21.208], [4.187, 8.747, 22.737], [7.788, 8.509, 17.344], [2.209, 3.98, 17.925], [5.926, 4.649, 22.304], [7.681, 8.748, 22.735], [5.932, 8.432, 20.914], [4.37, 8.895, 16.656], [9.34, 7.088, 17.219], [9.424, 5.908, 20.73], [2.534, 5.806, 18.614], [6.211, 9.795, 16.9], [9.434, 9.9, 22.306], [9.434, 8.43, 20.922], [4.094, 7.12, 18.906], [0.961, 3.64, 15.347], [7.826, 1.861, 19.055], [0.686, 8.744, 22.742], [2.436, 9.246, 17.058], [4.135, 3.16, 17.434], [0.709, 2.898, 17.136], [7.676, 2.064, 21.204], [5.934, 9.897, 22.305], [7.429, 4.714, 18.303], [4.348, 4.563, 18.948], [5.928, 0.655, 20.723], [7.672, 5.94, 22.682], [7.681, 7.315, 21.21], [4.178, 0.688, 22.679], [2.422, 3.176, 20.925], [9.43, 0.654, 20.719], [2.417, 5.904, 20.727], [4.074, 1.789, 19.046], [7.757, 9.844, 18.868], [5.978, 2.189, 17.366], [9.49, 9.603, 16.951], [0.675, 5.937, 22.687], [2.432, 9.897, 22.311], [3.949, 3.001, 15.432], [9.423, 3.182, 20.917], [9.585, 9.837, 14.509], [6.71, 6.069, 14.62], [9.781, 4.164, 17.76], [0.686, 6.807, 19.071], [0.976, 5.821, 14.802], [5.611, 10.269, 13.586], [2.771, 1.548, 14.741], [7.617, 0.464, 14.676], [2.206, 4.001, 11.829], [4.316, 9.857, 18.551]]}, "run_times": ["melt and quench of 2 cells with the learned potential PET-MAD, 64 runs (154 atoms): 1,754 to 5,091 s each on 4 vCPUs (AMD EPYC, Intel Xeon).", "r²SCAN relaxation, 128 runs (154 atoms): 95 to 1,143 s each on 16 vCPUs (AMD EPYC, Intel Xeon).", "HSE06 single point, 4 runs (154 atoms): 344 to 1,081 s each on 16 vCPUs (AMD EPYC, Intel Xeon)."]}